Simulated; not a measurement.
{"formula": "MgIrB", "space_group": "P6_222", "property": "Mössbauer parameters", "of": {"nucleus": "193Ir"}, "method": {"name": "r²SCAN", "program": "dft", "known_error": "These runs use's own PAW data, which differ from the ground state's."}, "notes": ["Spin–orbit coupling is left out, which can move the gradients at and beside Ir. In our tests it moved some heavy elements' by next to nothing, and Bi's in Bi₂Se₃ by over half."], "structure": {"cell": {"a": 5.273, "c": 9.432}, "sites": [["Mg", "3a", 0, 0, 0], ["Mg", "3d", 0.5, 0, 0.5], ["Ir", "6f", 0.5, 0, 0.2109], ["B", "6i", 0.397, 0.794, 0]], "relaxed_in": "r²SCAN", "starting_structure": "a calculated one from the Materials Project"}, "values": {"sites": {"Ir": {"isomer_shift_mm_per_s": 0.23, "quadrupole_splitting_mm_per_s": 4.51, "Vzz_1e21_V_per_m2": 29.3, "asymmetry": 0.05, "Vzz_axis": "at right angles to c"}}}, "ground_state": {"method": "r²SCAN", "program": "dft", "energy_above_hull_meV_per_atom": 0, "magnetic_order": "none"}, "notes_on_the_results": {"notes": ["The parameters are for atoms at rest. Velocities are for the γ ray of 73 keV. The splitting has the sign of eQVzz, for the ground level's tabulated quadrupole moment Q of +751 mb (Stone, IAEA, INDC(NDS)-0833, 2021).", "By Löwdin's projections in the DFT code, Ir's d orbitals hold 8.15 electrons, and dxy + dx²−y² − (dxz + dyz)/2 − dz² is −0.48, with z along the axis of Vzz. These counts move charge from anions to cations, so they compare only between sites with like neighbours, and to about 0.03 electron. A positive imbalance makes Vzz more positive, but uneven p orbitals, which aren't counted, often outweigh it.", "The isomer shift is against Ir metal, from the density at the nucleus by a straight line that is fitted to the measured shifts of 7 sites. So few sites make the known error itself unsure, and five of them are complex ions, which we calculated in salts of our own choice."]}, "run_times": {"this_property": ["r²SCAN single point with electric field gradients (18 atoms, 1,008 k-points): 1.7 min on 4 vCPUs (Intel Xeon).", "r²SCAN single point with electric field gradients on a coarser k-mesh as a check (18 atoms, 600 k-points): 72 s on 4 vCPUs (Intel Xeon).", "r²SCAN single point (18 atoms, 600 k-points): 17 s on 16 vCPUs (AMD EPYC).", "Together these used 16 vCPU-minutes."]}}